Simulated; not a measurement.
{"formula": "Cd2SnGeAs4", "space_group": "I-4", "property": "piezoelectric response", "method": {"name": "r²SCAN+rVV10, from the Berry phases and stresses of strained cells, the Born charges and the vibrations at Γ, at 0 K, with the response to a field in r²SCAN", "program": "dft", "known_error": "In our tests of r²SCAN on three crystals like wurtzite, d₃₃ was 2 to 20% from the measured one, and a soft crystal's coefficients, or those whose electrons' and atoms' parts largely cancel, can be much further off."}, "notes": ["The values leave out spin–orbit coupling."], "caution": "Some of these results are doubtful; see the notes after them.", "structure": {"cell": {"a": 6.033, "c": 11.619}, "sites": [["Cd", "2a", 0, 0, 0], ["Cd", "2c", 0, 0.5, 0.25], ["Sn", "2b", 0, 0, 0.5], ["Ge", "2d", 0, 0.5, 0.75], ["As", "8g", 0.2338, 0.2639, 0.6306]], "relaxed_in": "r²SCAN+rVV10", "starting_structure": "a calculated one from the Materials Project"}, "values": {"largest_longitudinal_e_C_per_m2": null, "largest_longitudinal_d_pC_per_N": null, "largest_shear_d_pC_per_N": null, "size_of_hydrostatic_d_pC_per_N": null, "largest_longitudinal_g_mV_m_per_N": null, "largest_thickness_coupling_k2_percent": null, "largest_shear_thickness_coupling_k2_percent": null, "largest_clamped_film_e31f_C_per_m2": null, "largest_harvesting_figure_GPa": null, "e_C_per_m2": null, "d_pC_per_N": null}, "ground_state": {"method": "r²SCAN+rVV10", "program": "dft", "energy_above_hull_meV_per_atom": 3, "magnetic_order": "none"}, "notes_on_the_results": {"notes": ["No reliable coefficients were found. A strained cell's Berry phase couldn't be found, as happens where a gap nearly closes.", "Its numbers would have been too unsure to count in any case. In r²SCAN+rVV10 the gap is only 0.07 eV, which is too small for us to rely on the response to a field. The response to a field didn't converge with the k-points. The DFT code puts the error of ε∞ at 32.", "The remaining notes are on the crystal's structure and ground state.", "In r²SCAN+rVV10, a gap as narrow as this crystal's is often half the real one, or less."]}, "run_times": {"this_property": ["r²SCAN+rVV10 finite-difference Γ-point phonons with their ground state (8 atoms, 200 k-points): 3.8 min on 16 vCPUs (AMD EPYC).", "r²SCAN DFPT permittivity and Born charges with their ground state (8 atoms, 200 k-points, 800-point k-mesh for the field's response in a reduced basis): 4.8 min on 16 vCPUs (AMD EPYC).", "r²SCAN DFPT permittivity and Born charges with their ground state (8 atoms, 800 k-points, 2,560-point k-mesh for the field's response in a reduced basis): 22 min on 32 vCPUs (AMD EPYC).", "r²SCAN+rVV10 single point with Berry-phase polarisation (8 atoms, 8×8×8 k-mesh): 54 s on 16 vCPUs (AMD EPYC).", "r²SCAN+rVV10 single point with Berry-phase polarisation, stopped by an error, 2 runs (8 atoms, 8×8×8 k-mesh): 85 s to 2.0 min each on 16 vCPUs.", "Together these used 15 vCPU-hours."]}}